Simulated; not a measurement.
{"formula": "Ti4ZnSiN2", "space_group": "P-6m2", "property": "Bader charges", "method": {"name": "r²SCAN, with Bader's analysis of the density", "program": "our DFT code", "known_error": "In our tests on over 100 crystals, our DFT code's and VASP's mean charges of an element differed by 0.01 e in the median, and by about 0.3 e at most, in perchlorates, where our DFT code's match a calculation with all the electrons."}, "notes": ["A Bader charge is not an oxidation state: in a salt it's usually smaller, and in an alloy it also counts how the atoms share the space.", "Our own script averages the atoms' charges, and gives any maximum of the density on a bond between two like atoms of a non-metal or metalloid to those atoms.", "Electrons between the atoms, as in an electride, count as an atom's unless the density has a maximum there."], "structure": {"cell": {"a": 2.996, "c": 13.012}, "sites": [["Ti", "2g", 0, 0, 0.3455], ["Ti", "2h", "1/3", "2/3", 0.1689], ["Zn", "1a", 0, 0, 0], ["Si", "1d", "1/3", "2/3", 0.5], ["N", "2i", "2/3", "1/3", 0.2541]], "relaxed_in": "r²SCAN", "starting_structure": "a calculated one from the Open Quantum Materials Database"}, "values": {"mean_charges_e": {"Ti": 1.47, "Zn": -0.95, "Si": -1.13, "N": -1.89}, "mean_basin_volumes_Å3": {"Ti": 9.6, "Zn": 20.4, "Si": 19.9, "N": 11.2}}, "ground_state": {"method": "r²SCAN", "program": "our DFT code", "energy_above_hull_meV_per_atom": 78, "magnetic_order": "none"}, "run_times": {"this_property": ["Our DFT code, r²SCAN single point with Bader charges (8 atoms, 1,156 k-points): 21 s on 4 vCPUs (AMD EPYC)."]}}